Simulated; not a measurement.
{"formula": "PtO2", "space_group": "R-3m", "property": "Bader charges", "method": {"name": "r²SCAN+rVV10, with Bader's analysis of the density", "program": "our DFT code", "known_error": "In our tests on over 100 crystals, our DFT code's and VASP's mean charges of an element differed by 0.01 e in the median, and by about 0.3 e at most, in perchlorates, where our DFT code's match a calculation with all the electrons."}, "notes": ["A Bader charge is not an oxidation state: in a salt it's usually smaller, and in an alloy it also counts how the atoms share the space.", "Our own script averages the atoms' charges, and gives any maximum of the density on a bond between two like atoms of a non-metal or metalloid to those atoms.", "The values leave out spin–orbit coupling.", "The remaining notes are on the crystal's structure and ground state.", "In our tests on compounds of Rh, Ir, Pd, Pt or Au with oxygen or a halogen, the gap in r²SCAN+rVV10 was typically 30 to 50% narrower than HSE06's, which may itself be too wide."], "values": {"mean_charges_e": {"Pt": 1.6, "O": -0.8}, "mean_basin_volumes_Å3": {"Pt": 13.2, "O": 10.8}}, "structure": {"cell": {"a": 3.118, "c": 24.758}, "sites": [["Pt", "3a", 0, 0, 0], ["Pt", "3b", 0, 0, 0.5], ["O", "6c", 0, 0, 0.1291], ["O", "6c", 0, 0, 0.2955]], "relaxed_in": "r²SCAN+rVV10", "starting_structure": "a calculated one from the Alexandria database"}, "ground_state": {"method": "r²SCAN+rVV10", "program": "our DFT code", "energy_above_hull_meV_per_atom": 74, "magnetic_order": "none"}, "notes_on_the_results": {"notes": ["The remaining notes are on the crystal's structure and ground state.", "The crystal lies 74 meV per atom above another structure of this formula, a measured one (COD 1530633) in space group Pnnm."]}, "run_times": {"this_property": ["Our DFT code, r²SCAN+rVV10 single point with Bader charges (6 atoms, 675 k-points): 5 s on 4 vCPUs (AMD EPYC)."]}}